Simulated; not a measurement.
{"formula": "TbHoO2Br2", "space_group": "P4mm", "property": "effective masses", "method": {"name": "r²SCAN+rVV10 without spin–orbit coupling or phonons, as the bare bands' conductivity masses, averaged over each edge's carriers at 300 K", "program": "Our DFT code and BoltzTraP2 26.3.1", "known_error": "We have no test with 4f electrons in the core, and in our tests against HSE06 with spin–orbit coupling, r²SCAN's mean masses were 8% off for the electrons of 12 semiconductors and 13% off for the holes of nine, which were mostly too light."}, "notes": ["A carrier's mass is the harmonic mean over directions.", "The distance to the next band is the least at one k-point, among the states within 0.1 eV of the edge.", "Real 4f levels, which are left out, can lie within the gap, and then take the place of a band edge.", "The remaining notes are on the crystal's structure and ground state.", "Tb and Ho are calculated as trivalent, with their 4f electrons held in the core, so those moments and levels are left out. Their PAW files are pslibrary's, regenerated with an added f projector that was set by agreement with VASP.", "Tb's filled 4f level can really lie above the anions' bands, and narrow the gap greatly.", "The gap in r²SCAN+rVV10 is usually too narrow, unless a real 4f level lies inside it."], "structure": {"cell": {"a": 3.818, "c": 8.205}, "sites": [["Tb", "1a", 0, 0, 0], ["Ho", "1b", 0.5, 0.5, 0.2759], ["O", "2c", 0.5, 0, 0.1408], ["Br", "1a", 0, 0, 0.4738], ["Br", "1b", 0.5, 0.5, 0.8036]], "relaxed_in": "r²SCAN+rVV10", "starting_structure": "a calculated one from the Open Quantum Materials Database"}, "values": {"electron_mass_mₑ": 0.58, "electron_masses_by_direction_mₑ": {"in the ab plane": 0.47, "along c": 1.1}, "electron_density_of_states_mass_mₑ": 0.61, "effective_density_of_conduction_states_at_300_K_per_cm3": 1.2e+19, "conduction_bottom_at": "Γ", "distance_to_the_next_conduction_band_eV": 0.38, "hole_mass_mₑ": 1.7, "hole_masses_by_direction_mₑ": {"in the ab plane": 2.2, "along c": 1.2}, "hole_density_of_states_mass_mₑ": 1.8, "effective_density_of_valence_states_at_300_K_per_cm3": 6e+19, "valence_top_at": "Γ", "distance_to_the_next_valence_band_eV": 0.04}, "ground_state": {"method": "r²SCAN+rVV10", "program": "our DFT code", "energy_above_hull_meV_per_atom": 1, "magnetic_order_without_4f_moments": "none"}, "run_times": {"this_property": ["Our DFT code, r²SCAN+rVV10 single point with band energies, 4 runs (6 atoms, 72 k-points): from 5 s (bands at 30 k-points) to 10 s (bands at 163 k-points) on 4 vCPUs (AMD EPYC), summing to 30 s.", "Our DFT code, r²SCAN+rVV10 single point with band energies, 2 runs (6 atoms, 72 k-points, bands at 320 k-points): 6 to 7 s each on 16 vCPUs (Intel Xeon).", "BoltzTraP2, band interpolation and Boltzmann transport (6 atoms, 5 bands, 393 irreducible k-points): 15 s on 4 vCPUs (AMD EPYC).", "Together these used 6.5 vCPU-minutes."]}}